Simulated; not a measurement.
{"formula": "WFe2Zn", "space_group": "Fm-3m", "property": "orbital make-up of the electronic states", "method": {"name": "r²SCAN, with Löwdin's projections of the states", "program": "our DFT code", "known_error": "In our tests on 61 crystals, our DFT code and VASP agreed within 0.05 eV on a centre and 1 point on a share nine times in ten, but another choice of orbitals often changes a share by 10 to 60% of itself, and typically moves a centre by 0.1 eV, or by 0.3 for an early metal's d and 0.7 for a metal's p."}, "notes": ["Our DFT code projects the states on free atoms' orbitals, made orthogonal by Löwdin's method, and our own script averages over energy, so counts and shares are approximate.", "A shell's centre is the mean energy of the middle 80% of its filled states, over all its element's atoms, and its marks are the means around their 10% and 90% points. Its count includes its share of the bonds, so a formally empty shell has one too.", "In our tests against measurement (in arXiv:1505.05245 and arXiv:2007.11150), r²SCAN put the d states of Zn and Cd 1.6 to 3.2 eV too high.", "Energies are from the Fermi level, and states are counted down to −12 eV, or −17 for W 5d and Zn 3d. A shell may have gaps between its marks, so its centre is a mean and needn't be a level. Weight in a distant band can pull a mark far out, and the centre too.", "Densities of states are of both spins, and are converged to about 5%, except beside narrow peaks and in dips. Those at the Fermi level are averaged over about 0.1 eV, so beside a steep edge they take in its tail.", "The rest of the states lies in shells that aren't named, such as most elements' outer s, or in no orbital, as between the atoms. Most metals' empty p shells aren't projected on, so their neighbours' counts and shares take in part of that weight.", "These states are calculated without spin–orbit coupling, which would split W 5d.", "The remaining notes are on the crystal's structure and ground state.", "r²SCAN puts the magnetic metals Cr, Fe and Co too low in energy beside many of their compounds, so one that has been made can seem unstable, most of all where that element is among its competing phases.", "r²SCAN can give a metal moments that are too large, or that the real one lacks, and can choose the wrong order."], "caution": "The crystal's structure or ground state is in some doubt; see the notes after the results.", "structure": {"cell": {"a": 5.917}, "sites": [["W", "4a", 0, 0, 0], ["Fe", "8c", 0.25, 0.25, 0.25], ["Zn", "4b", 0.5, 0.5, 0.5]], "relaxed_in": "r²SCAN", "starting_structure": "a calculated one from the Alexandria database"}, "values": {"filled_shells": {"W 5d": {"electrons_per_atom": 5.3, "centre_eV": -2.71, "lower_mark_eV": -5.4, "upper_mark_eV": -0.9}, "Fe 3d": {"electrons_per_atom": 6.8, "centre_eV": -2.5, "lower_mark_eV": -4.4, "upper_mark_eV": -0.8}, "Zn 3d": {"electrons_per_atom": 9.9, "centre_eV": -7.37, "lower_mark_eV": -7.6, "upper_mark_eV": -6.8}}, "states_at_the_fermi_level_per_eV_per_atom": 0.28, "mean_states_per_eV_per_atom_in_ranges_from_the_fermi_level": {"−1.5 to 0 eV": 1.01, "−0.3 to 0 eV": 0.35, "0 to 0.3 eV": 0.3, "0 to 1.5 eV": 0.53}, "shares_at_the_fermi_level_percent": {"Fe 3d": 67, "W 5d": 16, "Zn 3d": 1, "the rest": 16}, "states_at_the_fermi_level_per_eV_per_atom_of_its_element": {"W 5d": 0.18, "Fe 3d": 0.38, "Zn 3d": 0.01}}, "ground_state": {"method": "r²SCAN", "program": "our DFT code", "energy_above_hull_meV_per_atom": 134, "magnetic_order": "antiferromagnetic"}, "notes_on_the_results": {"notes": ["Within 1.5 eV of the Fermi level the density of states, per eV and atom and averaged over about 0.1 eV, is highest (1.76) at −1.25 eV. It stays above half of that from −1.98 to −0.58 eV, which reaches beyond those 1.5 eV. Within 1.5 eV of the Fermi level it is lowest (0.26) at +0.05 eV.", "The remaining notes are on the crystal's structure and ground state.", "In its magnetic order, a distortion strains the crystal by up to 0.8%, which is averaged out in the structure that is given."]}, "run_times": {"this_property": ["Our DFT code, r²SCAN single point with density of states (8 atoms, 486 k-points, 2,816-point k-mesh for the density of states, spin-polarised): 32 s on 16 vCPUs (AMD EPYC)."]}}